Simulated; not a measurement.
{"formula": "ZnFe(CO3)2", "space_group": "P-1", "property": "relaxed structure and formation energy", "method": {"name": "r²SCAN+U (U = 2.5 eV on Fe)", "program": "dft", "known_error": "On oxides and halides with a U in our tests, it missed measured formation enthalpies by 0.03 eV per atom and volumes by 1% on average. Its competing phases and elements may have used one too. Put on one zero, their energies agreed within 0.13 meV per atom in nine of ten, but about one magnetic run in fifty ended in another state."}, "notes": ["A learned potential took the relaxation's first steps, and DFT finished it. No distortion of lower symmetry was looked for, except any that an order of spins or orbitals brings, so the crystal may be unstable against one.", "The hull is built from a list of measured and predicted phases of these elements, in the same method. Most of those were relaxed by a learned potential and then loosely by DFT, which in a few left the potential's cell as it was.", "The energies of the metals with a U, and of O₂, F₂ and Cl₂, each have a shift that is fitted to measured formation enthalpies.", "A label such as O1 counts that element's sites, in the structure's order.", "The crystal's structure is within 0.1 Å of space group R-3.", "Our list of phases has no other structure of this formula, so none was compared.", "Its gap is called direct or indirect in the zone of the magnetic cell, which is twice as large as the crystal's primitive cell and folds its bands.", "In our tests on oxides, the gap in r²SCAN with a U missed measured ones by 0.5 eV on average, and was about as often too wide as too narrow.", "r²SCAN+U can choose the wrong magnetic order, or give one to a crystal that really has none.", "With a U, an order of the d orbitals can distort a crystal far more than it really does."], "caution": "Some of these results are doubtful; see the notes after them.", "structure": {"cell": {"a": 4.652, "b": 4.683, "c": 5.722, "alpha": 90.5, "beta": 113.71, "gamma": 119.7}, "sites": [["Zn", "1a", 0, 0, 0], ["Fe", "1g", 0, 0.5, 0.5], ["C", "2i", 0.4957, 0.7489, 0.245], ["O", "2i", 0.2233, 0.474, 0.2472], ["O", "2i", 0.2267, 0.2481, 0.7546], ["O", "2i", 0.4904, 0.0206, 0.2451]], "relaxed_in": "r²SCAN+U (U = 2.5 eV on Fe)", "before_relaxation": {"source": "a calculated one, made by putting other elements into a structure from the Materials Project or the Crystallography Open Database and relaxing it with the learned potential PET-OMat", "space_group": "R-3", "cell": {"a": 4.739, "c": 15.369}, "sites": [["Zn", "3a", 0, 0, 0], ["Fe", "3b", 0, 0, 0.5], ["C", "6c", 0, 0, 0.2514], ["O", "18f", 0.0017, 0.2747, 0.7489]]}}, "values": {"formation_energy_eV_per_atom": -1.636, "energy_above_hull_meV_per_atom": 0, "band_gap_eV": 3.29, "gap_is_direct": false, "least_direct_gap_eV": 3.35, "density_g_per_cm3": 4.19, "volume_Å3_per_atom": 9.57, "magnetic_order": "antiferromagnetic", "kind_of_order_is_decided_in_this_method": true, "net_moment_μB_per_formula_unit": 0.0, "dimensions_of_bonding": 3, "is_polar": false, "nearest_neighbours_Å": {"C–O": 1.28, "Zn–O": 2.09, "Fe–O": 2.13}, "neighbours": {"Zn": "6 O (2 at 2.09, 2 at 2.11 and 2 at 2.12 Å) [ZnO₆ octahedron]", "Fe": "6 O (2 at 2.13 and 4 at 2.16 Å) [FeO₆ octahedron]", "C": "3 O (2 at 1.28 and 1 at 1.29 Å)", "O1": "1 C at 1.29 Å, 1 Zn at 2.12 Å and 1 Fe at 2.13 Å", "O2": "1 C at 1.28 Å, 1 Zn at 2.11 Å and 1 Fe at 2.16 Å", "O3": "1 C at 1.28 Å, 1 Zn at 2.09 Å and 1 Fe at 2.16 Å"}, "shortest_distances_of_other_pairs_Å": {"Zn–Fe": 3.68}, "lowest_mixture_of_other_formulas": [{"formula": "FeCO3", "space_group": "C2/c", "share_of_atoms": 0.5, "formation_energy_eV_per_atom": -1.61, "structure_is_from": "the Materials Project"}, {"formula": "ZnCO3", "space_group": "R-3c", "share_of_atoms": 0.5, "formation_energy_eV_per_atom": -1.663, "structure_is_from": "the Materials Project"}], "energy_above_that_mixture_meV_per_atom": 0}, "notes_on_the_results": {"notes": ["The lowest orders that were compared lie within 1 meV per magnetic atom of each other, so in this method the crystal would order only below about 10 K, if at all, unless other pairs of spins couple more strongly.", "The crystal's relaxation began in space group R-3 with 10 atoms in the primitive cell, and didn't keep that symmetry.", "Through its 6 O, Zn shares corners with 6 Fe and 6 C. Through its 6 O, Fe shares corners with 6 Zn and 6 C. Through its 3 O, C shares corners with 3 Zn and 3 Fe.", "The formation energy is relative to hcp Zn, Fe's fitted energy, graphite and O₂'s fitted energy.", "Occupations of the d shells' natural orbitals, out of 1 for each spin, with U = 2.5 eV on Fe: Fe, majority 1.00 × 3, 0.99 × 2 and minority 0.99, 0.10, 0.08, 0.03, 0.02.", "The electrons with a U may settle in several states, and this is the lowest that a search found in this cell. The orbitals with a U have less symmetry than the starting structure, and the atoms were free to follow."]}, "run_times": {"relaxation_and_ground_state": ["r²SCAN+U single point (10 atoms, 100 k-points, spin-polarised): 15 s on 4 vCPUs (AMD EPYC).", "r²SCAN+U search for the lowest filling of the orbitals, 3 runs (spin-polarised, light settings): from 31 s (10 atoms, 36 k-points) to 64 s (10 atoms, 25 k-points) on 4 vCPUs (AMD EPYC), summing to 2.2 min.", "r²SCAN+U single point, 14 runs: from 6 s (10 atoms, 80 k-points, light settings) to 24 s (10 atoms, 100 k-points, spin-polarised) on 4 vCPUs (AMD EPYC), summing to 4.0 min.", "r²SCAN+U single point, 8 runs (20 atoms, spin-polarised): from 8 s (40 k-points, light settings) to 32 s (216 k-points) on 16 vCPUs (AMD EPYC), summing to 1.7 min.", "r²SCAN+U relaxation, 4 runs (10 atoms, spin-polarised): from 22 s (100 k-points, 8 steps) to 32 s (100 k-points, 9 steps) on 16 vCPUs (AMD EPYC), summing to 1.8 min.", "r²SCAN+U single point with band energies, 2 runs (20 atoms, 216 k-points, spin-polarised): 38 s (bands at 38 k-points) and 54 s (bands at 196 k-points) on 16 vCPUs (AMD EPYC).", "Together these used 1.8 vCPU-hours."]}}